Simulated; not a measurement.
{"formula": "ZrNiSn", "space_group": "F-43m", "property": "relaxed structure and ground state", "method": {"name": "BEEF-vdW", "program": "VASP 6.6.1", "in_general": "The crystal is relaxed with density functional theory in VASP, a plane-wave PAW code, using BEEF-vdW, a nonlocal van der Waals functional that was trained on molecules, solids and surfaces, with spin. DFT starts from a learned potential's guess (PET-MAD or PET-OMat) where that lies near the starting structure, and from the starting structure too where the guess goes far. A few collinear magnetic orders are tried wherever a moment survives, and the relaxation keeps the starting symmetry unless such an order lowers it. All this is at 0 K, for perfectly ordered crystals, without zero-point energy, spin–orbit coupling or a Hubbard U. VASP gives the energies, forces and stresses, and our own optimiser moves the atoms and the cell, with the stress corrected for the finite cutoff."}, "structure": {"cell": {"a": 6.177}, "sites": [["Zr", "4a", 0, 0, 0], ["Ni", "4c", 0.25, 0.25, 0.25], ["Sn", "4b", 0.5, 0.5, 0.5]], "relaxed_in": "BEEF-vdW", "starting_structure": "a calculated one from the Materials Project", "before_relaxation": {"space_group": "F-43m", "cell": {"a": 6.115}, "sites": [["Zr", "4a", 0, 0, 0], ["Ni", "4c", 0.25, 0.25, 0.25], ["Sn", "4b", 0.5, 0.5, 0.5]]}}, "values": {"volume_Å3_per_atom": 19.64, "density_g_per_cm3": 7.57, "formation_energy_eV_per_atom": -0.638, "band_gap_eV": 0.49, "least_direct_gap_eV": 0.89, "magnetic_order": "none"}, "notes_on_the_results": {"notes": ["Relaxed ZrNiSn: space group F-43m, 3 atoms in the primitive cell, 19.64 Å³ per atom, 7.57 g/cm³", "Neighbours: Zr has 4 Ni at 2.67 Å and 6 Sn at 3.09 Å. Ni has 4 Sn at 2.67 Å and 4 Zr at 2.67 Å. Sn has 4 Ni at 2.67 Å and 6 Zr at 3.09 Å.", "Formation energy: −0.638 eV per atom, from hcp Zr (space group P6_3/mmc), ferromagnetic fcc Ni (space group Fm-3m) and grey Sn (space group Fd-3m).", "Magnetism: no moments survive from a start with parallel spins.", "Band gap (BEEF-vdW): 0.49 eV, indirect, from Γ to X. The least direct gap is 0.89 eV, at X."]}, "run_times": {"this_calculation": ["VASP, BEEF-vdW single point, 3 runs (3 atoms): from 18 s (5×5×5 k-mesh, spin-polarised, light settings) to 30 s (8×8×8 k-mesh) on 16 vCPUs, summing to 76 s.", "The learned potential PET-OMat, finite-difference Hessian to precondition DFT's relaxation (3 atoms): 8 s on 4 vCPUs (Intel Xeon).", "VASP, BEEF-vdW relaxation (3 atoms, 6×6×6 k-mesh, 3 steps): 42 s on 16 vCPUs (AMD EPYC).", "VASP, BEEF-vdW single point with band energies (3 atoms, 7×7×7 k-mesh, bands at 96 k-points): 49 s on 16 vCPUs (Intel Xeon).", "Together these used 45 vCPU-minutes."]}}